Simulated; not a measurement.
{"formula": "MnIr3", "space_group": "Pmmn", "property": "Mössbauer parameters", "of": {"nucleus": "193Ir"}, "method": {"name": "r²SCAN", "program": "dft", "known_error": "These runs use the DFT code's usual PAW data, as the ground state did."}, "notes": ["The hyperfine field rests on the calculated magnetic order, leaves out its orbital and dipolar parts, which can be as large, and isn't given as a value. It has hardly been tested at this nucleus, and may be several times off.", "Spin–orbit coupling is left out, which can move the gradients at and beside Ir. In our tests it moved some heavy elements' by next to nothing, and Bi's in Bi₂Se₃ by over half.", "The gradients are those of the magnetic state, whose order, uneven filling of the orbitals or slight distortion can give a site a gradient or an asymmetry that the structure's symmetry forbids.", "The line was fitted to shifts from −2.26 to +0.26 mm/s, so one outside that range may be further off.", "The remaining notes are on the crystal's structure and ground state.", "r²SCAN can give a metal moments that are too large, or that the real one lacks, and can choose the wrong order."], "caution": "The crystal's structure or ground state is in some doubt; see the notes after the results.", "structure": {"origin_choice": 2, "cell": {"a": 4.351, "b": 5.449, "c": 4.696}, "sites": [["Mn", "2a", 0.25, 0.25, 0.1649], ["Ir", "2b", 0.25, 0.75, 0.1635], ["Ir", "4e", 0.25, 0.5011, 0.6679]], "relaxed_in": "r²SCAN", "starting_structure": "a calculated one from the Alexandria database"}, "values": {"sites": {"Ir1": {"isomer_shift_mm_per_s": 0.34, "quadrupole_splitting_mm_per_s": -0.67, "Vzz_1e21_V_per_m2": -4.13, "asymmetry": 0.59, "Vzz_axis": "along a", "contact_hyperfine_field_T": null}, "Ir2": {"isomer_shift_mm_per_s": 0.35, "quadrupole_splitting_mm_per_s": 0.59, "Vzz_1e21_V_per_m2": 3.61, "asymmetry": 0.59, "Vzz_axis": "along its bonds to Ir and Mn", "contact_hyperfine_field_T": null}}, "mean_isomer_shift_mm_per_s": 0.35}, "ground_state": {"method": "r²SCAN", "program": "dft", "energy_above_hull_meV_per_atom": 58, "magnetic_order": "antiferromagnetic"}, "notes_on_the_results": {"notes": ["The parameters are for atoms at rest. Velocities are for the γ ray of 73 keV. The splitting has the sign of eQVzz, for the ground level's tabulated quadrupole moment Q of +751 mb (Stone, IAEA, INDC(NDS)-0833, 2021). A site's number counts its element's sites in the structure's order.", "At Ir1 the calculation gives a contact hyperfine field of size 63.8 T.", "At Ir2 the calculation gives a contact hyperfine field of size 25.5 T.", "By Löwdin's projections in the DFT code, Ir1's d orbitals hold 7.91 electrons, and dxy + dx²−y² − (dxz + dyz)/2 − dz² is +0.01, with z along the axis of Vzz; Ir2's d orbitals hold 7.94 electrons, and dxy + dx²−y² − (dxz + dyz)/2 − dz² is −0.01, with z along the axis of Vzz. These counts move charge from anions to cations, so they compare only between sites with like neighbours, and to about 0.03 electron. A positive imbalance makes Vzz more positive, but uneven p orbitals, which aren't counted, often outweigh it.", "The isomer shift is against Ir metal, from the density at the nucleus by a straight line that is fitted to the measured shifts of 7 sites. So few sites make the known error itself unsure, and five of them are complex ions, which we calculated in salts of our own choice.", "The remaining notes are on the crystal's structure and ground state.", "Another structure of this formula, one built by analogy with a form of FeIr₃, in space group I4/mmm, lies 42 meV per atom below the crystal."]}, "run_times": {"this_property": ["r²SCAN single point with electric field gradients (16 atoms, 880 k-points, spin-polarised): 2.5 min on 16 vCPUs (Intel Xeon).", "r²SCAN single point with electric field gradients on a coarser k-mesh as a check (16 atoms, 392 k-points, spin-polarised): 54 s on 16 vCPUs (Intel Xeon).", "r²SCAN single point (16 atoms, 432 k-points, spin-polarised): 45 s on 16 vCPUs (AMD EPYC).", "Together these used 66 vCPU-minutes."]}}